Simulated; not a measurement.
{"formula": "BiScO4", "space_group": "Cmmm", "property": "electronic permittivity and Born charges", "method": {"name": "HSE06 perturbation theory, with the ions held, on the structure from r²SCAN", "program": "dft", "known_error": "In our tests of HSE06 on 19 crystals without moments, the electronic permittivity was typically 2% from the measured one, and at worst 35% too low."}, "notes": ["The indices and the reflectance, at normal incidence, hold well below the gap and above the vibrations, and the polarisability is by Clausius and Mossotti's relation. A single permittivity is a mean over directions, and the single index and the reflectance follow from the mean electronic permittivity. The principal indices are listed lowest first, and the birefringence is their spread.", "Tensors have x along a and y in the plane of a and b, and a Born tensor is that of the atom at its site's listed position, with a row for each direction of the field. An element's sites are numbered in the structure's order.", "The structure's stability wasn't tested in HSE06.", "The values leave out spin–orbit coupling."], "caution": "Some of these results are doubtful; see the notes after them.", "structure": {"cell": {"a": 6.735, "b": 6.992, "c": 3.282}, "sites": [["Bi", "2a", 0, 0, 0], ["Sc", "2c", 0.5, 0, 0.5], ["O", "4g", 0.3059, 0, 0], ["O", "4j", 0, 0.1952, 0.5]], "relaxed_in": "r²SCAN", "starting_structure": "a calculated one from the Alexandria database"}, "values": {"electronic_permittivity": 4.79, "refractive_index": 2.19, "principal_refractive_indices": [2.014, 2.261, 2.281], "birefringence": 0.267, "reflectance_below_the_gap": 0.139, "electronic_polarisability_Å3_per_formula_unit": 10.3, "electronic_permittivity_tensor": [[5.2, 0, 0], [0, 4.05, 0], [0, 0, 5.11]], "born_charges_e": [{"site": "Bi", "mean": 4.97, "tensor": [[5.11, 0, 0], [0, 3.71, 0], [0, 0, 6.08]]}, {"site": "Sc", "mean": 4.33, "tensor": [[4.26, 0, 0], [0, 4.51, 0], [0, 0, 4.21]]}, {"site": "O1", "mean": -2.42, "tensor": [[-3.41, 0, 0], [0, -1.31, 0], [0, 0, -2.53]]}, {"site": "O2", "mean": -2.23, "tensor": [[-1.28, 0, 0], [0, -2.8, 0], [0, 0, -2.62]]}]}, "ground_state": {"method": "r²SCAN", "program": "dft", "energy_above_hull_meV_per_atom": 22, "magnetic_order": "none"}, "notes_on_the_results": {"notes": ["Where the gap without exact exchange is narrow or closed, as it is here, HSE06's electronic permittivity can be far off. In our test on PbS, as HSE06 relaxed it, it was 24% too low.", "The remaining notes are on the crystal's structure and ground state.", "At its size, the gap in r²SCAN is typically 20 to 40% too narrow, by our tests, and can be under half the real one."]}, "run_times": {"this_property": ["HSE06 single point (6 atoms, 120 k-points): 9 s on 16 vCPUs (AMD EPYC).", "HSE06 DFPT permittivity and Born charges with their ground state (6 atoms, 120 k-points, 480-point k-mesh for the field's response in a reduced basis, 800-point k-mesh for the sum of the electric susceptibility, 36-point k-mesh for the exact exchange in that response): 46 min on 16 vCPUs (AMD EPYC).", "Together these used 12 vCPU-hours."]}}